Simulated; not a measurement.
{"formula": "Ti3Sn7O20", "space_group": "Cmmm", "property": "refractive index and optical absorption", "method": {"name": "r²SCAN by independent particles, moved to HSE06's gap, without excitons, local fields, phonons or spin–orbit coupling", "program": "dft", "known_error": "In our tests on 54 crystals with direct gaps over 1.2 eV, it missed the refractive index measured below the gap by 3% on average, while Abbe numbers were about a quarter too high, and absorption near the edge was often only half the measured."}, "notes": ["The onsets share the error of HSE06's gap. In our tests on 25 oxides of early transition metals to which it gave 2 to 4 eV, HSE06 missed the measured gap, mostly an edge of absorption, by 0.4 eV on average, and was usually too wide.", "The remaining notes are on the crystal's structure and ground state.", "The gap in r²SCAN is typically 20 to 30% too narrow, by our tests."], "structure": {"cell": {"a": 6.657, "b": 6.662, "c": 15.678}, "sites": [["Ti", "2a", 0, 0, 0], ["Ti", "4l", 0, 0.5, 0.2995], ["Sn", "2c", 0.5, 0, 0.5], ["Sn", "4k", 0, 0, 0.1993], ["Sn", "4k", 0, 0, 0.3975], ["Sn", "4l", 0, 0.5, 0.0995], ["O", "4h", 0.1942, 0, 0.5], ["O", "4i", 0, 0.2972, 0], ["O", "8n", 0, 0.3088, 0.2032], ["O", "8n", 0, 0.3092, 0.3955], ["O", "8o", 0.1912, 0, 0.0959], ["O", "8o", 0.2029, 0, 0.2987]], "relaxed_in": "r²SCAN", "starting_structure": "a calculated one from the Materials Project"}, "values": {"refractive_index_at_long_wavelengths": 2.06, "electronic_permittivity": 4.25, "refractive_index_at_589_nm": 2.11, "refractive_index_at_589_nm_by_polarisation": {"along a": 2.08, "along b": 2.07, "along c": 2.19}, "birefringence_at_long_wavelengths": 0.122, "birefringence_at_589_nm": 0.128, "abbe_number": 28, "onset_of_direct_absorption_at_1_per_μm_eV": 4.51, "onset_above_band_gap_eV": 0.8, "onset_of_direct_absorption_at_10_per_μm_eV": 5.12, "direct_absorption_at_589_nm_per_μm": 0, "efficiency_of_an_ideal_solar_cell_0.5_μm_thick_by_direct_absorption_percent": 0.0}, "ground_state": {"method": "r²SCAN", "program": "dft", "energy_above_hull_meV_per_atom": 30, "magnetic_order": "none"}, "notes_on_the_results": {"notes": ["Every transition is moved up by 1.32 eV, which makes the least direct gap 3.70 eV, as in HSE06. That is also its band gap.", "The transition across r²SCAN's least direct gap, at Γ, is forbidden or nearly so: its Kane energy 2|p|²/m is under 0.01 eV. The first transition at that point whose mean Kane energy is 1 eV or more lies 1.36 eV higher.", "Direct absorption that is under 1 per μm, but can still matter in a thick piece, begins at the least direct gap of 3.70 eV.", "Some polarisation reaches 1 per μm at 4.45 eV, and at 4.81 eV all of them do, a spread of 0.36 eV. By axis, it is first reached at 4.45 eV along a, 4.49 eV along b and 4.81 eV along c.", "Up to 11 eV, the mean ε₂, smoothed, has peaks of 7.5 at 5.7 eV and 4.8 at 8.9 eV."]}, "run_times": {"this_property": ["HSE06 single point with band energies (30 atoms, 36 k-points, bands at 5 k-points): 34 s on 16 vCPUs (AMD EPYC).", "r²SCAN single point with independent-particle optics, 2 runs (30 atoms, 50 k-points): 37 s (1 k-point for the optics, 56 empty bands) and 15 min (95 empty bands) on 4 vCPUs (AMD EPYC).", "Together these used 73 vCPU-minutes."]}}